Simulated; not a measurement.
{"material": "amorphous SiO₂/largely crystalline HfO₂ with an oxide layer of 50% Eu and 50% La", "family": "dipole layers between amorphous silica and largely crystalline hafnia", "design": {"dopant": "La", "codopant": "Eu", "share": 50}, "added_cations_1e14_per_cm2": {"Eu": 3.63, "La": 3.63}, "method": "Learned potentials made this structure. NEP89 quenched the two films, and PET-MAD relaxed them, and then, with every mass set to 25 u, melted the middle of the stack at 5000 K, held it at 3200 K for 4.5 ps, cooled it to 1400 K in 9 ps and then to 100 K, and relaxed it. r²SCAN in VASP at 420 eV (PAW, Γ point, dipole correction) then relaxed it for up to 12 steps, towards 0.12 eV/Å. Atoms tagged 0 stayed where the potentials put them, and those tagged 2 moved as one body. A threshold shift is the vacuum step of a blank, which is the same stack with a layer of HfO₂, less this stack's. The learned potential is poor for open 4f shells, so it melted Y in place of Eu, and only the DFT relaxation tells the two apart. There Eu is trivalent, with its 4f electrons held in the core, so their levels are left out of the gap. Our DFT code has no PAW file of Eu, Gd or Yb with 4f in the core, so VASP calculated these cells. The undoped ones are our DFT code's.", "check_against_measurements": "This method missed its check: for six elements, differences between mean shifts were 0.32 V off, where 0.25 was allowed and predicting no change gives 0.44. That supports a large change's direction, and not its size. The other quantities are unchecked. No measured shift was compared for Eu.", "limits": "There is no silicon channel, gate metal or fixed charge, and the layer was put at the interface by hand. The potentials have no explicit long-range electrostatics. PET-MAD's energies favour large dipoles more than r²SCAN's do, so it probably exaggerates differences between layers. The slab's free faces can set its gap. The melt's height is fixed by an assumed volume for each oxide, which the added thickness mostly repeats.", "note": "This is one small glass. Its step scatters from glass to glass by 0.6 to 1.2 V, depending on the layer, so only the mean of many is a prediction. A state's shares are of its weight inside VASP's PAW spheres, and another division would give other shares.", "zero_of_the_shifts": "The blank only adds HfO₂ to HfO₂, which should shift nothing, yet its vacuum step lies 0.26 ± 0.05 V from that of the stack with no layer, for an unknown cause. So the zero of these shifts is unsure by about that much, and those from the blank were mostly more negative than the measured ones.", "threshold_shift_of_all_cells_V": {"mean": -0.536, "standard_error": 0.068, "cells": 127, "mean_from_the_stack_with_no_layer": -0.275}, "r2SCAN": {"vacuum_step_hafnia_less_silica_eV": -1.4, "slab_gap_eV": 3.861, "highest_filled_state_shares": {"O": 0.91, "Si": 0.0, "Hf": 0.06, "Eu": 0.01, "La": 0.01}, "lowest_empty_state_shares": {"O": 0.14, "Si": 0.0, "Hf": 0.85, "Eu": 0.0, "La": 0.01}, "threshold_shift_V": -0.101, "largest_force_left_eV_per_angstrom": 0.184, "dopants": {"Eu": {"effective_coordination_number": 5.24, "oxygen_bond_angstrom": 2.308, "share_of_its_oxygens_on_Si": 0.68, "share_of_its_oxygens_on_Hf": 0.26}, "La": {"effective_coordination_number": 5.21, "oxygen_bond_angstrom": 2.409, "share_of_its_oxygens_on_Si": 0.26, "share_of_its_oxygens_on_Hf": 0.7}}, "Si_O_Si_bridges": 42, "oxygens_on_one_Si": 12, "O_O_bonds": 0}, "structure_from_the_learned_potentials": {"cell_angstrom": [10.5, 10.5, 29.0], "elements": "O Si O O O O Si O O O Si O O O Si O O Si O Si O Si O O O Si O Si Si O Si Si O O O O Si O O O O O Si O O O O O Si Si Si Si O O O O O O O O Si O O Si Si Si O O Si O Si O O Hf O Hf Hf Hf Hf O Hf O Hf Hf O O Hf O Hf O Hf O Hf O O Hf O O O Hf O Hf O O O O O O O O O O Hf O O O O O O O O O O O Hf Hf Hf O Hf O O Hf O O O O Hf O Hf O Hf O O O O O O Eu Eu O La Eu La La O O O O La O O O O Eu", "tags": "01010000100110100100010101110100001000111101111011010101101111101001001111221122122112121211222211111221222112212122211112221221111212111222212111111111111111111111", "positions_angstrom": [[2.121, 7.28, 5.081], [6.836, 8.879, 9.733], [10.264, 1.556, 7.816], [4.578, 2.667, 18.452], [2.691, 8.242, 7.57], [8.355, 8.876, 6.635], [4.831, 10.38, 5.964], [0.05, 10.174, 5.855], [4.22, 0.371, 12.186], [6.27, 8.581, 8.203], [0.687, 0.964, 6.592], [2.484, 9.12, 11.019], [1.394, 2.594, 9.817], [10.127, 7.461, 5.452], [1.977, 6.613, 10.864], [0.096, 8.623, 7.868], [5.405, 4.219, 6.23], [4.73, 5.584, 9.969], [1.073, 3.748, 7.42], [0.381, 2.865, 8.575], [3.674, 9.359, 5.386], [9.044, 3.661, 10.729], [3.021, 3.514, 5.557], [7.618, 10.326, 9.752], [0.8, 4.905, 5.097], [5.879, 3.233, 14.42], [5.231, 3.224, 12.882], [5.954, 9.495, 15.409], [0.868, 6.426, 5.664], [7.247, 2.424, 14.412], [1.425, 3.586, 5.845], [3.498, 0.993, 8.187], [4.831, 1.484, 5.49], [4.603, 10.494, 7.557], [5.715, 9.056, 10.956], [6.742, 6.724, 6.473], [9.913, 8.779, 6.405], [4.023, 2.496, 7.789], [3.412, 0.813, 9.76], [2.539, 3.227, 12.282], [9.323, 0.208, 11.8], [5.901, 6.062, 10.975], [6.857, 8.356, 6.717], [4.304, 4.123, 10.558], [1.54, 5.037, 10.8], [8.341, 5.078, 11.034], [7.811, 7.659, 10.259], [1.055, 6.288, 7.283], [4.02, 3.981, 12.16], [7.452, 6.427, 11.316], [1.317, 7.613, 8.173], [8.025, 0.742, 11.039], [0.813, 2.128, 5.442], [9.651, 3.705, 9.227], [2.126, 0.716, 7.334], [4.902, 10.334, 16.381], [1.734, 0.759, 12.02], [6.137, 9.443, 5.721], [8.077, 2.35, 10.793], [1.084, 7.337, 9.726], [2.945, 0.127, 11.152], [10.312, 3.399, 11.778], [4.657, 2.739, 15.4], [5.452, 5.758, 6.844], [5.6, 10.048, 12.264], [3.242, 7.932, 6.052], [4.287, 6.706, 6.237], [3.496, 6.602, 10.229], [4.372, 2.923, 6.246], [5.309, 5.519, 8.45], [1.348, 3.487, 11.179], [7.414, 6.857, 12.852], [8.163, 1.908, 20.378], [6.1, 5.922, 19.809], [2.711, 3.313, 21.898], [4.462, 4.728, 22.384], [2.809, 7.756, 16.458], [9.38, 3.354, 19.63], [4.461, 9.975, 22.398], [6.216, 5.84, 22.104], [6.307, 9.06, 19.73], [9.71, 3.31, 21.902], [0.961, 4.725, 22.384], [2.851, 8.196, 19.804], [6.885, 0.534, 12.224], [2.711, 0.588, 22.102], [9.688, 8.336, 19.755], [4.46, 8.601, 23.869], [0.556, 2.857, 16.712], [7.958, 3.352, 23.857], [4.205, 0.634, 18.235], [6.939, 8.952, 17.861], [9.712, 2.059, 23.486], [2.711, 8.561, 21.914], [4.458, 3.356, 23.855], [0.962, 9.973, 22.398], [10.096, 4.32, 17.806], [7.548, 7.289, 19.73], [2.869, 6.753, 18.34], [0.924, 5.869, 18.348], [6.091, 0.696, 19.005], [7.963, 4.725, 22.388], [0.961, 6.159, 23.915], [8.115, 9.724, 20.309], [4.462, 0.916, 23.914], [6.209, 3.315, 21.9], [6.209, 8.563, 21.914], [1.253, 3.564, 15.039], [7.65, 2.983, 18.235], [0.962, 0.915, 23.916], [0.964, 3.354, 23.855], [5.911, 7.88, 15.674], [2.712, 7.306, 23.493], [2.6, 1.43, 19.417], [7.967, 6.159, 23.918], [9.711, 0.582, 22.106], [6.214, 0.588, 22.104], [7.722, 4.579, 20.268], [9.648, 6.894, 18.318], [0.284, 10.312, 14.083], [1.903, 1.227, 16.858], [9.713, 5.838, 22.1], [9.71, 8.559, 21.913], [4.462, 6.16, 23.913], [6.479, 2.626, 19.76], [7.96, 9.973, 22.4], [6.212, 2.063, 23.485], [0.997, 7.214, 19.958], [2.832, 3.387, 19.66], [6.037, 5.584, 17.888], [9.951, 9.603, 18.158], [2.712, 2.064, 23.484], [4.316, 9.881, 20.075], [2.71, 5.84, 22.099], [3.656, 6.18, 15.532], [1.01, 9.709, 20.269], [1.073, 0.249, 18.525], [7.962, 0.914, 23.919], [9.713, 7.306, 23.493], [0.962, 8.601, 23.869], [6.213, 7.308, 23.495], [4.818, 7.45, 19.941], [7.957, 8.6, 23.871], [2.71, 9.386, 18.059], [1.415, 7.108, 12.314], [0.954, 4.356, 20.127], [10.386, 1.858, 18.68], [0.564, 9.363, 12.148], [4.475, 4.41, 16.766], [9.614, 1.704, 16.012], [8.166, 0.66, 17.62], [8.785, 0.901, 14.118], [2.383, 0.66, 14.498], [1.735, 5.572, 14.182], [1.129, 6.712, 16.359], [5.539, 9.344, 13.739], [7.455, 10.139, 15.409], [2.306, 4.122, 17.841], [7.712, 6.982, 17.047], [2.666, 8.94, 14.932], [4.548, 4.494, 20.261], [3.782, 5.41, 12.903], [6.053, 4.815, 14.943], [5.455, 6.614, 13.865]]}, "structure_after_r2SCAN": {"cell_angstrom": [10.5, 10.5, 29.0], "elements": "O Si O O O O Si O O O Si O O O Si O O Si O Si O Si O O O Si O Si Si O Si Si O O O O Si O O O O O Si O O O O O Si Si Si Si O O O O O O O O Si O O Si Si Si O O Si O Si O O Hf O Hf Hf Hf Hf O Hf O Hf Hf O O Hf O Hf O Hf O Hf O O Hf O O O Hf O Hf O O O O O O O O O O Hf O O O O O O O O O O O Hf Hf Hf O Hf O O Hf O O O O Hf O Hf O Hf O O O O O O Eu Eu O La Eu La La O O O O La O O O O Eu", "tags": "01010000100110100100010101110100001000111101111011010101101111101001001111221122122112121211222211111221222112212122211112221221111212111222212111111111111111111111", "positions_angstrom": [[2.121, 7.28, 5.081], [6.883, 8.825, 9.697], [10.264, 1.556, 7.816], [4.886, 2.32, 18.334], [2.691, 8.242, 7.57], [8.355, 8.876, 6.635], [4.831, 10.38, 5.964], [0.05, 10.174, 5.855], [4.244, 0.195, 12.172], [6.27, 8.581, 8.203], [0.687, 0.964, 6.592], [2.577, 9.032, 10.812], [1.405, 2.475, 9.764], [10.127, 7.461, 5.452], [2.024, 6.446, 10.805], [0.096, 8.623, 7.868], [5.405, 4.219, 6.23], [4.801, 5.511, 9.973], [1.073, 3.748, 7.42], [0.381, 2.865, 8.575], [3.674, 9.359, 5.386], [9.093, 3.595, 10.743], [3.021, 3.514, 5.557], [7.637, 10.278, 9.681], [0.8, 4.905, 5.097], [6.211, 3.119, 14.18], [5.385, 3.052, 12.727], [6.171, 9.3, 15.316], [0.868, 6.426, 5.664], [7.659, 2.484, 14.017], [1.425, 3.586, 5.845], [3.498, 0.993, 8.187], [4.831, 1.484, 5.49], [4.603, 10.494, 7.557], [5.783, 8.934, 10.929], [6.742, 6.724, 6.473], [9.913, 8.779, 6.405], [4.023, 2.496, 7.789], [3.485, 0.83, 9.764], [2.66, 3.033, 12.155], [9.38, 0.148, 11.651], [5.974, 6.01, 10.993], [6.857, 8.356, 6.717], [4.434, 4.009, 10.465], [1.594, 4.878, 10.724], [8.408, 5.017, 11.038], [7.879, 7.581, 10.135], [1.055, 6.288, 7.283], [4.137, 3.788, 12.053], [7.555, 6.391, 11.245], [1.317, 7.613, 8.173], [8.051, 0.698, 10.961], [0.813, 2.128, 5.442], [9.686, 3.713, 9.241], [2.126, 0.716, 7.334], [5.138, 10.081, 16.325], [1.76, 0.613, 11.934], [6.137, 9.443, 5.721], [8.108, 2.304, 10.731], [1.1, 7.234, 9.716], [3.001, 0.031, 11.079], [10.378, 3.282, 11.766], [5.164, 2.468, 15.26], [5.452, 5.758, 6.844], [5.668, 9.936, 12.223], [3.242, 7.932, 6.052], [4.287, 6.706, 6.237], [3.542, 6.49, 10.22], [4.372, 2.923, 6.246], [5.309, 5.519, 8.45], [1.412, 3.332, 11.143], [7.61, 6.895, 12.75], [8.469, 1.576, 20.225], [6.451, 5.6, 19.633], [3.06, 2.952, 21.695], [4.81, 4.366, 22.181], [3.056, 7.46, 16.349], [9.684, 2.996, 19.466], [4.81, 9.614, 22.194], [6.564, 5.478, 21.901], [6.642, 8.727, 19.548], [10.059, 2.949, 21.699], [1.31, 4.364, 22.181], [3.179, 7.848, 19.633], [6.919, 0.448, 12.136], [3.06, 0.226, 21.898], [10.013, 7.995, 19.563], [4.809, 8.24, 23.666], [0.872, 2.55, 16.602], [8.306, 2.991, 23.654], [4.522, 0.305, 18.14], [7.276, 8.643, 17.689], [10.061, 1.698, 23.283], [3.059, 8.2, 21.711], [4.806, 2.994, 23.652], [1.311, 9.612, 22.194], [10.406, 3.983, 17.689], [7.866, 6.97, 19.54], [3.173, 6.403, 18.18], [1.217, 5.529, 18.217], [6.415, 0.364, 18.872], [8.312, 4.364, 22.184], [1.309, 5.798, 23.712], [8.458, 9.38, 20.114], [4.81, 0.555, 23.711], [6.557, 2.954, 21.697], [6.557, 8.202, 21.711], [1.569, 3.286, 14.947], [7.989, 2.646, 18.082], [1.31, 0.554, 23.713], [1.313, 2.993, 23.652], [6.166, 7.681, 15.548], [3.06, 6.945, 23.29], [2.894, 1.107, 19.262], [8.315, 5.798, 23.714], [10.06, 0.221, 21.903], [6.562, 0.227, 21.9], [8.057, 4.253, 20.089], [9.945, 6.551, 18.155], [0.424, 9.886, 13.907], [2.158, 0.896, 16.701], [10.061, 5.476, 21.896], [10.058, 8.198, 21.71], [4.81, 5.8, 23.71], [6.791, 2.298, 19.582], [8.308, 9.612, 22.196], [6.56, 1.702, 23.282], [1.312, 6.888, 19.778], [3.167, 3.048, 19.496], [6.387, 5.26, 17.715], [10.306, 9.256, 17.983], [3.061, 1.703, 23.28], [4.645, 9.531, 19.924], [3.059, 5.479, 21.896], [3.877, 5.929, 15.389], [1.353, 9.363, 20.094], [1.394, -0.081, 18.375], [8.31, 0.553, 23.716], [10.062, 6.945, 23.29], [1.31, 8.24, 23.666], [6.562, 6.947, 23.292], [5.16, 7.12, 19.715], [8.305, 8.238, 23.668], [3.022, 9.056, 17.927], [1.512, 6.941, 12.258], [1.312, 4.043, 19.974], [10.693, 1.507, 18.536], [0.568, 9.136, 11.868], [4.747, 4.14, 16.601], [9.924, 1.436, 15.882], [8.51, 0.322, 17.518], [9.001, 0.735, 13.974], [2.466, 0.304, 14.351], [1.861, 5.35, 14.098], [1.379, 6.41, 16.245], [5.668, 9.224, 13.685], [7.632, 10.016, 15.284], [2.592, 3.77, 17.697], [7.998, 6.658, 16.836], [2.963, 8.634, 14.832], [4.898, 4.17, 20.071], [3.864, 5.202, 12.799], [6.294, 4.702, 14.7], [5.551, 6.519, 13.671]]}, "run_times": ["melt and quench of 2 cells with the learned potential PET-MAD, 64 runs (164 atoms): 2,066 to 4,894 s each on 4 vCPUs (AMD EPYC, Intel Xeon).", "r²SCAN relaxation in VASP, 127 runs (164 atoms): 2,316 to 6,812 s each on 16 vCPUs (AMD EPYC, Intel Xeon).", "HSE06 single point in VASP, 4 runs (164 atoms): 1,960 to 2,099 s each on 16 vCPUs (AMD EPYC)."]}